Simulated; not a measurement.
{"formula": "Ba2MgGe2O7", "space_group": "P-42_1m", "property": "point defect", "of": {"defect": "interstitial H"}, "method": {"name": "HSE06 supercell at one k-point, with the atoms held where r²SCAN left them after a search in PBEsol, and corrected for its size", "program": "VASP 6.6.1, with our DFT code for the band gap and the permittivities, and pydefect 0.10.1 for the correction", "known_error": "Hydrogen's levels were 0.09 eV from measured ones on average in eight semiconductors, though in wide gaps it came out deep where a shallow state is also seen."}, "notes": ["Charges from +1 to −1 were calculated, in a supercell of 48 atoms whose images lie 10.1 Å apart. There, at one mean-value k-point, away from Γ, VASP relaxed eleven defect structures with PBEsol, and then, with r²SCAN, the best at each charge that the defect held. A relaxation stops, often at its first step in the second functional, once it is predicted to gain under 4 meV more in the first or 8 meV in the second, and that gain is counted. One that runs out of steps may have up to 50 meV left. The size correction (after Kumagai and Oba) uses a static permittivity of 7.7 to 8.9 by axis.", "Only its likeliest places were calculated, so a lower one may have been missed. Only the nearest neighbours are listed, so longer bonds may be left out.", "The remaining notes are on the crystal's structure and ground state.", "The gap in r²SCAN is typically 20 to 30% too narrow, by our tests."], "caution": "Some of these results are doubtful; see the notes after them.", "values": {"host_band_gap_eV": 5.52, "stable_charges": [1, -1], "transition_levels": [{"charges": "+1/-1", "above_valence_band_eV": 4.03, "below_conduction_band_eV": 1.49}]}, "structure": {"cell": {"a": 8.388, "c": 5.562}, "sites": [["Ba", "4e", 0.1651, 0.6651, 0.4911], ["Mg", "2a", 0, 0, 0], ["Ge", "4e", 0.3589, 0.8589, 0.0421], ["O", "2c", 0, 0.5, 0.8394], ["O", "4e", 0.3612, 0.8612, 0.7315], ["O", "8f", 0.0792, 0.1829, 0.8142]], "relaxed_in": "r²SCAN", "starting_structure": "a calculated one from the Materials Project"}, "ground_state": {"method": "r²SCAN", "program": "our DFT code", "energy_above_hull_meV_per_atom": 0, "magnetic_order": "none"}, "notes_on_the_results": {"notes": ["VASP then ran HSE06 on three of the defect's structures and on the perfect cell, with the atoms held. Those are the states that were stable in r²SCAN or might become so, and the hybrid hasn't tested any other charge. The valence-band top is the perfect cell's highest level, moved by r²SCAN's step from its k-point to the true top, and the gap of 5.5 eV is HSE06's by our DFT code.", "As the Fermi level rises through the gap, the defect's charge goes from +1 to −1. (+1/−1) lies 4.03 eV above the valence-band top and 1.49 eV below the conduction-band bottom. It takes more than one electron at once (negative U), and there the charge 0 lies 0.75 eV higher.", "Counting from the valence-band top, the study from r²SCAN's energies, in the same gap, has (+1/−1) at 3.90 eV.", "At a charge of +1, it has 1 O at 1.02 Å. At a charge of −1, it has 1 Ge at 1.68 Å.", "HSE06 often makes so wide a gap too narrow, by a few tenths of an eV or, in the widest, by over 2 eV, so levels may lie further from one edge or both than is given, and one just inside the true gap may be missed."]}, "run_times": {"this_property": ["Our DFT code, r²SCAN single point (24 atoms, 24 k-points): 16 s on 4 vCPUs (AMD EPYC).", "Our DFT code, HSE06 single point with band energies (24 atoms, 16 k-points, bands at 1 k-point): 65 s on 16 vCPUs (AMD EPYC).", "Our DFT code, r²SCAN single point with band energies (24 atoms, 54 k-points, bands at 4 k-points): 25 s on 4 vCPUs (AMD EPYC).", "Our DFT code, r²SCAN DFPT Γ-point phonons, permittivity and Born charges with their ground state (24 atoms, 24 k-points, further k-points of its own for the field's response): 76 s on 16 vCPUs (AMD EPYC).", "pydefect, finite-size charge corrections, 13 runs: 2 to 3 s each on 4 vCPUs (AMD EPYC), summing to 29 s.", "Its runs, timed or not, include those on the perfect crystal, and the semilocal search for the defect's structures."]}}